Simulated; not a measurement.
{"formula": "Au2AgIn", "space_group": "Pmmn", "property": "plasma frequency and Fermi velocity", "method": {"name": "r²SCAN", "program": "The DFT code and BoltzTraP2 26.3.1", "known_error": "In our tests on 28 metals, its plasma frequencies missed the measured ones by 13% in the median and were mostly too high, most of all in the magnets Fe and FeSn, at 1.7 and 2.6 times the measured."}, "notes": ["BoltzTraP2 interpolated the bands from 1580 irreducible k-points. The sums over the Fermi surface are at 300 K, without spin–orbit coupling. The plasma frequency is Drude's, unscreened. All electrons are taken to have one mean free path λ, which isn't calculated. Correlations that make electrons heavier are left out."], "structure": {"origin_choice": 2, "cell": {"a": 4.771, "b": 6.235, "c": 4.944}, "sites": [["Au", "4e", 0.25, 0.0016, 0.1851], ["Ag", "2a", 0.25, 0.25, 0.6856], ["In", "2b", 0.25, 0.75, 0.6899]], "relaxed_in": "r²SCAN", "starting_structure": "a calculated one from the Alexandria database"}, "values": {"plasma_frequency_eV": 8.04, "rms_fermi_velocity_1e5_m_per_s": 12.8, "resistivity_times_mean_free_path_1e-16_ohm_m2": 10.1, "lowest_plasma_frequency_eV": 7.75, "highest_plasma_frequency_eV": 8.58, "resistivity_times_mean_free_path_along_best_axis_1e-16_ohm_m2": 9.01, "resistivity_times_mean_free_path_along_worst_axis_1e-16_ohm_m2": 10.7}, "ground_state": {"method": "r²SCAN", "program": "dft", "energy_above_hull_meV_per_atom": 20, "magnetic_order": "none"}, "notes_on_the_results": {"notes": ["The plasma frequency is 8.58 eV along a, 7.77 along c and 7.75 along b, with a root mean square of 8.04. On their own k-mesh, these sums have 0.28 states per eV and atom at the Fermi level.", "The resistivity times λ is 9.01 × 10⁻¹⁶ Ω m² along a, 10.7 along b and 10.7 along c, with a harmonic mean of 10.1."]}, "run_times": {"this_property": ["r²SCAN single point with band energies (8 atoms, 300 k-points, bands at 96 k-points): 22 s on 4 vCPUs (AMD EPYC).", "r²SCAN single point with band energies, 7 runs (8 atoms, 300 k-points): from 12 s (bands at 790 k-points) to 18 s (bands at 320 k-points) on 16 vCPUs, summing to 1.7 min.", "BoltzTraP2, band interpolation and Boltzmann transport, 4 runs (8 atoms, 6 bands): from 11 s (96 irreducible k-points) to 22 s (1,580 irreducible k-points) on 4 vCPUs (Intel Xeon), summing to 60 s.", "Together these used 33 vCPU-minutes."]}}